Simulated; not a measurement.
{"formula": "Tl2MgMnCl6", "space_group": "P2_1/c", "property": "orbital make-up of the electronic states", "method": {"name": "r²SCAN+U+rVV10 (U = 1.7 eV on Mn), with Löwdin's projections of the states", "program": "our DFT code", "known_error": "In our tests on eleven compounds of Cr to Ni, VASP's U, which acts on other orbitals than our DFT code's, gave the d states 1 to 9 points more of the valence edge, in one made the lowest empty state another band's, and moved the d states' centre up by up to 0.4 eV and the anion's p down by up to 0.6 in the five where those were compared, while another choice of orbitals often changes a share by 10 to 60% of itself."}, "notes": ["Our DFT code projects the states on free atoms' orbitals, made orthogonal by Löwdin's method, and our own script averages over energy, so counts and shares are approximate.", "A shell's centre is the mean energy of the middle 80% of its filled states, over all its element's atoms, and its marks are the means around their 10% and 90% points. Its count includes its share of the bonds, so a formally empty shell has one too.", "Energies are from the valence-band top, and states are counted down to −12 eV, or −17 for Tl 6s, Tl 6p and Cl 3p. A shell may have gaps between its marks, so its centre is a mean and needn't be a level. Weight in a distant band can pull a mark far out, and the centre too.", "The U lowers the filled states of the shell that it acts on and raises the empty ones, so these figures depend on its size.", "The shares of the highest filled and the lowest empty state are means over any states that are degenerate with them. Those within 0.3 eV can differ, since a flatter band nearby can outweigh that state.", "The rest of the states lies in shells that aren't named, such as most elements' outer s, or in no orbital, as between the atoms. Most metals' empty p shells aren't projected on, so their neighbours' counts and shares take in part of that weight.", "These states are calculated without spin–orbit coupling, which would split Tl 6p.", "The remaining notes are on the crystal's structure and ground state.", "In our tests on five chlorides and bromides, the gap in r²SCAN with a U was up to 1.5 eV too narrow.", "With spin–orbit coupling a gap in r²SCAN+U+rVV10 is usually too narrow, so it needn't be nearer the real one than the gap without.", "r²SCAN+U+rVV10 can choose the wrong magnetic order, or give one to a crystal that really has none."], "values": {"filled_shells": {"Tl 6s": {"electrons_per_atom": 2.0, "centre_eV": -2.79, "lower_mark_eV": -4.3, "upper_mark_eV": -0.4}, "Tl 6p": {"electrons_per_atom": 0.7, "centre_eV": null, "lower_mark_eV": null, "upper_mark_eV": -1.3}, "Mn 3d": {"electrons_per_atom": 5.2, "centre_eV": -2.58, "lower_mark_eV": -4.1, "upper_mark_eV": -0.4}, "Cl 3p": {"electrons_per_atom": 5.6, "centre_eV": -1.97, "lower_mark_eV": -3.9, "upper_mark_eV": -0.6}}, "shares_within_0.3_eV_of_the_valence_band_top_percent": {"Cl 3p": 65, "Mn 3d": 24, "Tl 6s": 9, "the rest": 2}, "shares_within_0.3_eV_of_the_conduction_band_bottom_percent": {"Mn 3d": 55, "Tl 6p": 33, "Cl 3p": 3, "the rest": 9}, "shares_of_the_highest_filled_state_percent": {"Cl 3p": 63, "Mn 3d": 35, "the rest": 2}, "shares_of_the_lowest_empty_state_percent": {"Tl 6p": 82, "Mn 3d": 4, "Cl 3p": 3, "the rest": 11}}, "structure": {"cell": {"a": 7.001, "b": 7, "c": 12.185, "beta": 125.06}, "sites": [["Tl", "4e", 0.254, 0.0257, 0.75], ["Mg", "2a", 0, 0, 0], ["Mn", "2d", 0.5, 0, 0.5], ["Cl", "4e", 0.2067, 0.0007, 0.2483], ["Cl", "4e", 0.2384, 0.721, 0.0207], ["Cl", "4e", 0.2998, 0.2179, 0.021]], "relaxed_in": "r²SCAN+U+rVV10 (U = 1.7 eV on Mn)", "starting_structure": "a calculated one from the Alexandria database"}, "ground_state": {"method": "r²SCAN+U+rVV10", "program": "our DFT code", "energy_above_hull_meV_per_atom": 13, "magnetic_order": "antiferromagnetic"}, "notes_on_the_results": {"notes": ["Part of Tl 6p lies far down, among the s bands, which pull its lower mark down to −14.4 eV, and can pull its centre too, which comes out at −4.89 eV, so neither is given as a value."]}, "run_times": {"this_property": ["Our DFT code, r²SCAN+U+rVV10 single point with density of states (20 atoms, 48 k-points, 384-point k-mesh for the density of states, spin-polarised): 3.2 min on 16 vCPUs (Intel Xeon)."]}}